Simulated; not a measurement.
{"formula": "KMgSbTe3", "space_group": "P2_1/m", "property": "refractive index and optical absorption", "method": {"name": "r²SCAN+rVV10 by independent particles, moved to HSE06's gap, without excitons, local fields, phonons or spin–orbit coupling", "program": "dft", "known_error": "In our tests on 54 crystals with direct gaps over 1.2 eV, it missed the refractive index measured below the gap by 3% on average, while Abbe numbers were about a quarter too high, and absorption near the edge was often only half the measured."}, "notes": ["If p, d or f levels of Sb and Te form a band edge, spin–orbit coupling mixes them, which can shrink the spread between polarisations.", "The onsets share the error of HSE06's gap. In our tests on 150 semiconductors to which it gave 1 to 4 eV, HSE06 missed the measured gap by 0.3 eV on average, and was up to about 1 eV too narrow in ionic ones.", "Coordinates of k are in the reciprocal axes of the conventional cell.", "The remaining notes are on the crystal's structure and ground state.", "The gap in r²SCAN+rVV10 is typically 20 to 30% too narrow, by our tests.", "With spin–orbit coupling a gap in r²SCAN+rVV10 is usually too narrow, so it needn't be nearer the real one than the gap without."], "caution": "Some of these results are doubtful; see the notes after them.", "values": {"refractive_index_at_long_wavelengths": 3.06, "electronic_permittivity": 9.38, "refractive_index_at_589_nm": 4.28, "refractive_index_at_589_nm_by_polarisation": {"at 5° from c": 3.3, "nearly perpendicular to the bc plane": 4.11, "along b": 5.43}, "birefringence_at_long_wavelengths": 0.525, "birefringence_at_589_nm": 2.127, "abbe_number": null, "onset_of_direct_absorption_at_1_per_μm_eV": 1.83, "onset_above_band_gap_eV": 0.34, "onset_of_direct_absorption_at_10_per_μm_eV": 2.04, "direct_absorption_at_589_nm_per_μm": 15, "efficiency_of_an_ideal_solar_cell_0.5_μm_thick_by_direct_absorption_percent": 20.4}, "structure": {"cell": {"a": 9.566, "b": 4.472, "c": 10.385, "beta": 105.91}, "sites": [["K", "2e", 0.203, 0.25, 0.2439], ["Mg", "2e", 0.0892, 0.25, 0.612], ["Sb", "2e", 0.6696, 0.25, 0.123], ["Te", "2e", 0.1125, 0.25, 0.885], ["Te", "2e", 0.5461, 0.25, 0.8404], ["Te", "2e", 0.7867, 0.25, 0.4754]], "relaxed_in": "r²SCAN+rVV10", "starting_structure": "a calculated one from the Alexandria database"}, "ground_state": {"method": "r²SCAN+rVV10", "program": "dft", "energy_above_hull_meV_per_atom": 11, "magnetic_order": "none"}, "notes_on_the_results": {"notes": ["Every transition is moved up by 0.28 eV, which makes the least direct gap 1.78 eV, as in HSE06. The band gap in HSE06 is 1.48 eV, and without phonons nothing is absorbed between the two.", "The transition across r²SCAN+rVV10's least direct gap, at the zone-boundary point k = (0.5, 0, 0), is allowed: its Kane energy 2|p|²/m is 1.79 eV, as a mean over polarisations.", "Some polarisation reaches 1 per μm at 1.78 eV, and at 2.17 eV all of them do, a spread of 0.39 eV. The first polarisation lies perpendicular to the bc plane and the last at 4° from c, 87° apart.", "Up to 9 eV, the mean ε₂, smoothed by 0.1 eV, has peaks of 18 at 3.2 eV and 6.4 at 5.9 eV.", "Light of 589 nm lies above the direct gap, so the index there is the real part of a complex one, which we haven't tested and which can change fast with the wavelength. The mean index doesn't rise from 656 nm to 486, where it is 3.91 and 3.81, so it has no Abbe number.", "The mean indices, the absorption, its onsets and the efficiency are from n and k averaged over the three principal polarisations, whose permittivities are the eigenvalues of the complex tensor. The electronic permittivity is the mean of those eigenvalues in the static limit, and so needn't be the mean index squared. At 589 nm the three polarisations have indices of 3.31, 4.11 and 5.43, and coefficients 4πk/λ of 0.95, 14 and 29 per μm. The onsets that are given for single polarisations are for linear ones, which needn't be these. Where the polarisations differ much, a real film or powder can be far from their mean, depending on its grains' size and orientation.", "Sunlight (AM1.5G) offers 29.6 mA/cm² above the band gap of 1.48 eV, of which a film 500 nm thick on a mirror, with no reflection at its front, absorbs 18.9 by direct transitions. With only the radiative loss of a perfect absorber with that gap, a film's efficiency would be 20.4%. With so indirect a gap a real film also absorbs with a phonon's help, as silicon does, and could be far more efficient.", "Spin–orbit coupling, which is left out, narrows the least direct gap by 0.24 eV, and may move the onsets by as much."]}, "run_times": {"this_property": ["HSE06 single point with band energies (12 atoms, 48 k-points, bands at 5 k-points): 27 s on 32 vCPUs (Intel Xeon).", "r²SCAN+rVV10 single point with independent-particle optics (12 atoms, 40 k-points, 20-point k-mesh for the optics, 155 bands, k·p interpolation between the k-points): 2.8 min on 4 vCPUs (Intel Xeon).", "r²SCAN+rVV10 single point with independent-particle optics (12 atoms, 40 k-points, 1 k-point for the optics, 21 empty bands): 65 s on 4 vCPUs (Intel Xeon).", "Together these used 30 vCPU-minutes."]}}